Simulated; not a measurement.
{"formula": "La4Si2O7Se3", "space_group": "I4_1/amd", "property": "point defect", "of": {"defect": "N on Se's site", "site": ["Se", "4b", 0, 0.25, 0.375]}, "method": {"name": "r²SCAN supercell at one k-point, searched from several starting structures in PBEsol, corrected for its size, and set against HSE06's band edges", "program": "VASP 6.6.1, with our DFT code for the band edges and the permittivity, and pydefect 0.10.1 for the correction", "known_error": "Twenty-four acceptors' levels were 0.26 eV from measured ones on average, and mostly too deep, and localised holes were up to 0.8 eV too deep; formation energies were 0.5 eV off for Schottky and Frenkel pairs, nearly all in halides, and a like calculation of neutral oxygen vacancies was 0.8 eV off."}, "notes": ["N₂ and O₂ are taken as no richer than at 1000 K and 1 bar, and all else is at 0 K.", "The remaining notes are on the crystal's structure and ground state.", "The gap in r²SCAN is typically 20 to 30% too narrow, by our tests."], "caution": "Some of these results are doubtful; see the notes after them.", "values": {"host_band_gap_eV": 3.33, "stable_charges": [0, -1], "further_charges_may_be_stable": true, "transition_levels": [{"charges": "0/-1", "above_valence_band_eV": 0.67, "below_conduction_band_eV": 2.66, "kind": "hole localised at the defect"}], "formation_energy_with_fermi_level_at_valence_band_top_eV": {"0": 3.81, "-1": 4.48}, "formation_energy_with_fermi_level_in_mid_gap_eV": 2.82, "growth_for_these_energies": {"favours_the_defect": "most", "chemical_potentials_from_elements_at_0_K_eV": {"N": -1.03, "Se": -0.96}, "in_equilibrium_with": ["N₂ gas at 1000 K and 1 bar", "solid La₂Se₃ (structure by analogy)", "solid La₂SiO₄Se from the Materials Project", "solid Si₂ON₂ from the Materials Project"]}, "unpaired_electrons": {"0": 1, "-1": 0}, "capture_of_a_carrier": {"charge_before": 0, "captures": "electron", "zero_phonon_line_eV": 2.66, "relaxation_energy_eV": 0.69, "mean_phonon_energy_meV": 48, "huang_rhys_factor": 14.3, "classical_barrier_to_nonradiative_capture_eV": 1.41, "emission_peak_if_radiative_eV": 1.97, "emission_width_at_300_K_eV": 0.5}}, "structure": {"origin_choice": 2, "cell": {"a": 12.307, "c": 14.75}, "sites": [["La", "16g", 0.1719, 0.4219, 0.875], ["La", "16h", 0, 0.0094, 0.3343], ["Si", "16h", 0, 0.1266, 0.0944], ["O", "8e", 0, 0.25, 0.1376], ["O", "16h", 0, 0.0274, 0.1698], ["O", "32i", 0.1155, 0.1098, 0.0421], ["Se", "4a", 0, 0.75, 0.125], ["Se", "4b", 0, 0.25, 0.375], ["Se", "16f", 0.3529, 0, 0]], "relaxed_in": "r²SCAN", "starting_structure": "a calculated one from the Materials Project"}, "ground_state": {"method": "r²SCAN", "program": "our DFT code", "energy_above_hull_meV_per_atom": 0, "magnetic_order": "none"}, "notes_on_the_results": {"notes": ["Charges from +1 to −1 were calculated, in a supercell of 64 atoms whose images lie 11.4 Å apart. There, at one mean-value k-point, away from Γ, VASP relaxed eleven defect structures with PBEsol, and then, with r²SCAN, the best at each charge that the defect held. A relaxation stops, often at its first step in the second functional, once it is predicted to gain under 4 meV more in the first or 8 meV in the second, and that gain is counted. One that runs out of steps may have up to 50 meV left. The size correction (after Kumagai and Oba) uses a static permittivity of 17.6 to 18.1 by axis. Of three sites it is on the one that is lowest at a charge of −1, by 0.47 and 0.71 eV in PBEsol. Its other charges were started only there, and on another site its levels may differ.", "Aligned by the mean electrostatic potential, HSE06's valence-band top lies 0.29 eV below r²SCAN's, and its conduction-band bottom 0.32 eV above r²SCAN's, whose gap is 2.73 eV with the supercell's settings. Unless it is said below, a deep level stays put while those edges move, so its depth changes by that edge's shift.", "At the level (0/−1) the hole is localised on a single Se (one with 4 La neighbours). Its energy is taken from the orbital that it empties, in the distorted cell with that orbital filled, since r²SCAN would spread it out, and moves with the valence-band top from r²SCAN to HSE06. It isn't known whether the defect can turn positive, since no starting structure put a second hole into the first one's distortion.", "At a charge of −1, it has 3 La at 2.27 to 2.40 Å and 2 O at 3.44 to 3.58 Å, where Se had 4 La at 3.02 Å and 2 O at 3.50 Å (of which 1 La is now 3.74 Å away), and lies 0.5 Å off the site, and 2 La atoms have moved 0.8 Å towards the defect's site. At a charge of 0 the defect has the localised hole. 72% of its orbital is on one Se. The Se's 4 bonds to La, of 3.01 Å, lengthen by 0.07 Å.", "At a charge of 0 the defect can capture an electron from the conduction-band bottom, which frees 2.66 eV. The atoms then move, by 2.6 amu^½ Å in mass-weighted distance, and give 0.69 eV to phonons, so the emission peaks at 1.97 eV. Of that relaxation, 0.26 eV is the correction for the cell's size, mostly for the ions' polarisation beyond it. The motion and its forces are only those within the cell. By the forces that set off that motion, the phonons' mean energy is 48 meV, and so the Huang–Rhys factor is 14. That makes the band 0.43 eV wide at half its height in the cold, and 0.50 eV at 300 K. The two states' parabolas cross 1.4 eV up, which is the classical barrier to capture without light. Any error in HSE06's gap passes into these energies. Stiff modes rule the phonons' mean energy, so the Huang–Rhys factor is a lower bound. In our tests in GaN, this method's emission peaks were 0.15 to 0.9 eV too low.", "Much of the conduction-band bottom lies on La, whose 4f levels r²SCAN misplaces, so the defect's levels are less sure than usual.", "By this method a hole also traps itself in the perfect crystal, by 0.52 eV, so no more than the rest of its depth binds it to the defect.", "Only the nearest neighbours are listed, so longer bonds may be left out. HSE06 often makes so wide a gap too narrow, by a few tenths of an eV or, in the widest, by over 2 eV, so levels may lie further from one edge or both than is given, and one just inside the true gap may be missed. The edges' error also passes into the formation energies of charged states, and of those with a shallow or localised carrier."]}, "run_times": {"this_property": ["Our DFT code, r²SCAN single point (64 atoms, 2×2×2 k-mesh): 23 s on 4 vCPUs (AMD EPYC).", "Our DFT code, HSE06 single point with band energies (64 atoms, 2×2×2 k-mesh, bands at 1 k-point): 14 min on 32 vCPUs (AMD EPYC).", "Our DFT code, r²SCAN single point with band energies (64 atoms, 16 k-points, bands at 4 k-points): 23 s on 16 vCPUs (AMD EPYC).", "Our DFT code, r²SCAN DFPT Γ-point phonons, permittivity and Born charges with their ground state (64 atoms, 16 k-points, further k-points of its own for the field's response): 5.2 min on 16 vCPUs (AMD EPYC).", "pydefect, finite-size charge corrections, 23 runs: 2 to 4 s each on 4 vCPUs (AMD EPYC), summing to 61 s.", "Its runs, timed or not, include those on the perfect crystal, and any on an element, but not those behind its hull of competing phases."]}}